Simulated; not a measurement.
{"material": "amorphous Ga₂O₃", "defect": "Au in place of Ga", "method": "These results are calculated by density functional theory, in the hybrid HSE06 unless a key names another functional. The film is modelled by 6 periodic cells, with no surface, which were chosen from 8 for a low energy and a wide gap. First the learned potential PET-MAD-S 1.6 quenched them from the melt at about 50 K/ps, with springs to keep hot anions from pairing. r²SCAN then aged each by keeping whichever of over 100 local disturbances lowered it, and r²SCAN+rVV10 relaxed it to zero stress. Plain r²SCAN then relaxed its atoms once more. Each site is a random Ga atom of a cell. The film only relaxes about the defect, and isn't melted or annealed with it, so an impurity that was there during growth may be bonded otherwise. Our plane-wave PAW DFT code relaxed each charge at fixed volume and spin, first in r²SCAN (500 eV) from distorted starts and from the neighbouring charges' structures, and then in HSE06 (450 eV) from the best of those, at the k-point (¼, ¼, ¼), with Γ too for the band edges. Spin–orbit coupling and zero-point motion are left out. Charged cells have Kumagai and Oba's correction, and vertical levels that of Gake et al., both in our own code, with the film's dielectric constants from perturbation theory in r²SCAN, at Γ in one to three of its cells.", "known_error": "In our tests, mostly on vacancies, H and main-group guests in oxides and nitrides, a site's thermodynamic level in HSE06 moved by 0.05 eV in VASP at the same structures (root mean square), by 0.2 in a cell four times as large, and by 0.2 with 60% more starts, which moved a mean of six sites by 0.1. Most hardly moved, and a few by 1 eV or more. Those starts moved HSE06's vertical levels by 0.4 eV, and formation energies in both HSE06 and r²SCAN by 0.2, apart from two sites in Si₃N₄. Where we compared them, HSE06's gaps of such cells lay from about 1.5 eV under measured ones (SiO₂ and AlN) to about 1 over (Nb₂O₅), so whether a level near an edge is in a real film's gap isn't settled.", "check_against_measurements": "In HSE06, eleven vertical levels in amorphous oxides were 0.9 eV from measured absorption, photoemission and detrapping energies (root mean square), which misses our bar of 0.6, though an absorption also has the attraction that these leave out. The error in a change was 1.2 eV, against 2.1 for predicting none. HSE06's thermodynamic levels in two silicate glasses failed against redox potentials in melts: under 80% of pairs were in order, and changes were worse than predicting none. A melt compensates each charge and these cells don't, and the errors follow the defect's charge, by about 1 eV for each unit.", "definitions": "A level is the Fermi level at which two relaxed charges are equal in energy, whatever barrier lies between them. A vertical level keeps the atoms of its first charge, and has no attraction between electron and hole. Each method's edges are its own highest filled and lowest empty levels of the same cell with nothing added. They can be tail states, and they and the film's own traps can lie on the miscoordinated atoms that a fast quench leaves. U is the level at which a charge gains an electron less that at which it loses one. It is given only at sites where every carrier is on or beside the defect, and the spin on the Au changes in both steps with no bond between anions made or broken, so its mean needn't be the difference of the mean levels. A carrier counts as spread if under about half of it lies in a sphere of 15 atoms' volume. So small a cell can't hold a shallow, hydrogen-like state. A state with no unpaired electron is spin-restricted. Each method has its own state of each charge, which is the lowest that it found, except that one with a spread carrier has to be 0.7 eV lower to count, and one with a carrier trapped elsewhere 0.5 eV. Charges that weren't tried can be lower, as the film itself can trap further carriers. A bond is any contact within 0.45 Å of the covalent radii's sum that no third atom bridges at over 80°. Formation energies have the Fermi level at the method's own valence edge, and exchange atoms with fcc Au and α-Ga. They leave out what the glass itself gained, where undoing the defect shows a gain. If the Au held all the change, its formal valence would be the charge plus 3.", "charges_tried": ["+1", "0", "−1", "−2"], "sites": 6, "levels": [{"charges": "+1/0", "above_valence_edge_in_hse06_ev": {"mean": 1.04, "standard_deviation": 0.16, "sites": 6}, "below_conduction_edge_in_hse06_ev": {"mean": 2.71, "standard_deviation": 0.19, "sites": 6}, "above_valence_edge_by_site_in_hse06_ev": [0.93, 0.93, 1.02, 1.16, 1.31, 0.91], "above_valence_edge_where_all_carriers_are_on_or_beside_the_defect_in_hse06_ev": {"mean": 0.95, "standard_deviation": 0.05, "sites": 4}, "above_valence_edge_in_r2scan_ev": {"mean": 0.33, "standard_deviation": 0.13, "sites": 6}, "notes_on_hse06": ["At 3 of the 6 sites the spin changes on the atoms beside the Au, and hardly on the Au itself.", "At 2 of the 6 sites a carrier lies mainly on the film's atoms beyond the defect's first neighbours at charge +1, in a trap that the film has anyway or that the defect made."]}, {"charges": "0/−1", "above_valence_edge_in_hse06_ev": {"mean": 2.63, "standard_deviation": 0.2, "sites": 6}, "below_conduction_edge_in_hse06_ev": {"mean": 1.11, "standard_deviation": 0.26, "sites": 6}, "above_valence_edge_by_site_in_hse06_ev": [2.41, 2.65, 2.41, 2.87, 2.86, 2.6], "above_valence_edge_in_r2scan_ev": {"mean": 1.84, "standard_deviation": 0.2, "sites": 6}}, {"charges": "−1/−2", "above_valence_edge_in_hse06_ev": {"mean": 2.69, "standard_deviation": 0.2, "sites": 6}, "below_conduction_edge_in_hse06_ev": {"mean": 1.06, "standard_deviation": 0.23, "sites": 6}, "above_valence_edge_by_site_in_hse06_ev": [2.69, 2.61, 2.46, 2.95, 2.9, 2.53], "above_valence_edge_in_r2scan_ev": {"mean": 1.89, "standard_deviation": 0.19, "sites": 6}}, {"charges": "0/−2", "above_valence_edge_in_hse06_ev": {"mean": 2.66, "standard_deviation": 0.19, "sites": 6}, "below_conduction_edge_in_hse06_ev": {"mean": 1.09, "standard_deviation": 0.23, "sites": 6}, "above_valence_edge_by_site_in_hse06_ev": [2.55, 2.63, 2.43, 2.91, 2.88, 2.57], "above_valence_edge_in_r2scan_ev": {"mean": 1.87, "standard_deviation": 0.18, "sites": 6}}], "vertical_levels": [{"from_charge": "+1", "to_charge": "0", "above_valence_edge_in_hse06_ev": {"mean": 2.45, "standard_deviation": 0.35, "sites": 4}, "below_conduction_edge_in_hse06_ev": {"mean": 1.32, "standard_deviation": 0.33, "sites": 4}, "above_valence_edge_by_site_in_hse06_ev": [2.46, 1.98, 2.8, null, null, 2.57], "notes_on_hse06": ["At 2 of the 6 sites there is no value, as a carrier lay away from the defect, the orbital nearest the gap wasn't the defect's, the changed state wasn't found on it, or a calculation failed. The mean leaves such sites out."]}, {"from_charge": "0", "to_charge": "+1", "above_valence_edge_in_hse06_ev": {"mean": -0.05, "standard_deviation": 0.17, "sites": 5}, "below_conduction_edge_in_hse06_ev": {"mean": 3.79, "standard_deviation": 0.19, "sites": 5}, "above_valence_edge_by_site_in_hse06_ev": [-0.13, -0.01, null, 0.04, 0.14, -0.29], "notes_on_hse06": ["At 3 of the 6 sites it lies within the valence band.", "At 1 of the 6 sites there is no value, as a carrier lay away from the defect, the orbital nearest the gap wasn't the defect's, the changed state wasn't found on it, or a calculation failed. The mean leaves such sites out."]}, {"from_charge": "0", "to_charge": "−1", "above_valence_edge_in_hse06_ev": {"mean": 4.3, "standard_deviation": 0.27, "sites": 6}, "below_conduction_edge_in_hse06_ev": {"mean": -0.55, "standard_deviation": 0.33, "sites": 6}, "above_valence_edge_by_site_in_hse06_ev": [3.91, 4.43, 4.03, 4.47, 4.62, 4.37], "notes_on_hse06": ["At all 6 sites it lies within the conduction band."]}, {"from_charge": "−1", "to_charge": "0", "above_valence_edge_in_hse06_ev": {"mean": 1.02, "standard_deviation": 0.2, "sites": 6}, "below_conduction_edge_in_hse06_ev": {"mean": 2.73, "standard_deviation": 0.22, "sites": 6}, "above_valence_edge_by_site_in_hse06_ev": [1.08, 0.97, 0.79, 1.3, 1.16, 0.81]}, {"from_charge": "−1", "to_charge": "−2", "above_valence_edge_in_hse06_ev": {"mean": 4.26, "standard_deviation": 0.32, "sites": 6}, "below_conduction_edge_in_hse06_ev": {"mean": -0.51, "standard_deviation": 0.35, "sites": 6}, "above_valence_edge_by_site_in_hse06_ev": [4.26, 4.03, 4.03, 4.85, 4.31, 4.07], "notes_on_hse06": ["At all 6 sites it lies within the conduction band."]}, {"from_charge": "−2", "to_charge": "−1", "above_valence_edge_in_hse06_ev": {"mean": 1.38, "standard_deviation": 0.16, "sites": 6}, "below_conduction_edge_in_hse06_ev": {"mean": 2.37, "standard_deviation": 0.18, "sites": 6}, "above_valence_edge_by_site_in_hse06_ev": [1.49, 1.38, 1.26, 1.61, 1.42, 1.14]}], "u_by_charge_in_hse06_ev": {"0": {"mean": 1.73, "sites": 1}, "−1": {"mean": 0.05, "standard_deviation": 0.12, "sites": 6}}, "states_in_hse06": [{"charge": "+1", "sites_by_where_its_carriers_lie": {"on or beside the defect": 4, "some trapped elsewhere in the film": 2}, "sites_where_it_is_the_lowest_of_the_charges_tried_somewhere_in_the_gap": 6, "sites_by_unpaired_electrons": {"1": 6}, "sites_by_element_with_most_spin": {"O": 6}, "the_guests_spin_and_bonds_are_of": "the 4 of these sites with no carrier elsewhere", "spin_on_the_added_Au_where_the_state_has_unpaired_electrons": {"mean": 0.07, "standard_deviation": 0.08, "sites": 4}, "bonds_of_the_added_Au": {"O": {"mean_number": 4.2, "mean_length_angstrom": 2.02}}, "formation_energy_in_r2scan_ev": {"mean": 5.33, "standard_deviation": 0.68, "sites": 6}}, {"charge": "0", "sites_by_where_its_carriers_lie": {"on or beside the defect": 6}, "sites_where_it_is_the_lowest_of_the_charges_tried_somewhere_in_the_gap": 6, "sites_by_unpaired_electrons": {"0": 6}, "bonds_of_the_added_Au": {"O": {"mean_number": 4.2, "mean_length_angstrom": 2.02}, "Ga": {"mean_number": 0.2, "mean_length_angstrom": 3.02}}, "formation_energy_in_r2scan_ev": {"mean": 5.66, "standard_deviation": 0.6, "sites": 6}}, {"charge": "−1", "sites_by_where_its_carriers_lie": {"on or beside the defect": 6}, "sites_where_it_is_the_lowest_of_the_charges_tried_somewhere_in_the_gap": 4, "sites_by_unpaired_electrons": {"1": 6}, "sites_by_element_with_most_spin": {"Au": 6}, "spin_on_the_added_Au_where_the_state_has_unpaired_electrons": {"mean": 0.54, "standard_deviation": 0.02, "sites": 6}, "bonds_of_the_added_Au": {"O": {"mean_number": 3.7, "mean_length_angstrom": 2.15}}, "formation_energy_in_r2scan_ev": {"mean": 7.5, "standard_deviation": 0.54, "sites": 6}}, {"charge": "−2", "sites_by_where_its_carriers_lie": {"on or beside the defect": 6}, "sites_where_it_is_the_lowest_of_the_charges_tried_somewhere_in_the_gap": 6, "sites_by_unpaired_electrons": {"0": 6}, "bonds_of_the_added_Au": {"O": {"mean_number": 2.0, "mean_length_angstrom": 2.04}, "Ga": {"mean_number": 0.7, "mean_length_angstrom": 2.72}}, "formation_energy_in_r2scan_ev": {"mean": 9.39, "standard_deviation": 0.61, "sites": 6}}], "film": {"cells": 6, "atoms_in_a_cell": {"Ga": 42, "O": 63}, "atoms_of_all_its_cells_by_number_of_bonds_in_r2scan": {"Ga": {"4": 111, "5": 120, "6": 21}, "O": {"2": 10, "3": 322, "4": 46}}, "density_in_r2scan_rvv10_g_per_cm3": 5.35, "static_dielectric_constant_in_r2scan": 11.3, "electronic_dielectric_constant_in_r2scan": 3.55, "gap_in_hse06_ev": 3.75, "gap_in_r2scan_ev": 2.55, "cells_found_to_trap_one_hole_stably_with_nothing_added_in_hse06": "6 of 6", "level_of_that_hole_above_valence_edge_in_hse06_ev": {"mean": 0.84, "standard_deviation": 0.19, "sites": 6}, "cells_found_to_trap_one_electron_stably_with_nothing_added_in_hse06": "0 of 6"}, "run_times": ["a batch of r²SCAN relaxations in our DFT code, 129 runs (105 atoms): 14 to 990 s each on 16 vCPUs (AMD EPYC).", "a batch of r²SCAN single points in our DFT code, 6 runs (105 atoms): 9 to 13 s each on 16 vCPUs (AMD EPYC).", "a batch of HSE06 relaxations in our DFT code, 38 runs (105 atoms): 81 to 4,357 s each on 16 vCPUs (AMD EPYC, Intel Xeon).", "a batch of HSE06 single points in our DFT code, 12 runs (105 atoms): 29 to 1,100 s each on 16 vCPUs (AMD EPYC)."]}